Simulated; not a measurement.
{"formula": "Ca2RhPd3Ge4", "space_group": "P-4m2", "property": "Bader charges", "method": {"name": "r²SCAN, with Bader's analysis of the density", "program": "our DFT code", "known_error": "In our tests on over 100 crystals, our DFT code's and VASP's mean charges of an element differed by 0.01 e in the median, and by about 0.3 e at most, in perchlorates, where our DFT code's match a calculation with all the electrons."}, "notes": ["Sites are numbered by element in the order of the structure's list, and are given only where an element's atoms differ by 0.05 e or more.", "A Bader charge is not an oxidation state: in a salt it's usually smaller, and in an alloy it also counts how the atoms share the space.", "Our own script averages the atoms' charges, and gives any maximum of the density on a bond between two like atoms of a non-metal or metalloid to those atoms.", "Electrons between the atoms, as in an electride, count as an atom's unless the density has a maximum there."], "structure": {"cell": {"a": 4.153, "c": 10.658}, "sites": [["Ca", "2g", 0, 0.5, 0.2524], ["Rh", "1a", 0, 0, 0], ["Pd", "1b", 0.5, 0.5, 0], ["Pd", "2g", 0, 0.5, 0.6382], ["Ge", "1c", 0.5, 0.5, 0.5], ["Ge", "1d", 0, 0, 0.5], ["Ge", "2g", 0, 0.5, 0.8709]], "relaxed_in": "r²SCAN", "starting_structure": "a calculated one from the Alexandria database"}, "values": {"mean_charges_e": {"Ca": 1.43, "Rh": -0.58, "Pd": -0.78, "Ge": 0.01}, "charges_of_unlike_sites_e": {"Pd1": -0.55, "Pd2": -0.89, "Ge1": 0.05, "Ge2": 0.04, "Ge3": -0.02}, "mean_basin_volumes_Å3": {"Ca": 13.6, "Rh": 20.3, "Pd": 21.2, "Ge": 18.1}}, "ground_state": {"method": "r²SCAN", "program": "our DFT code", "energy_above_hull_meV_per_atom": 40, "magnetic_order": "none"}, "run_times": {"this_property": ["Our DFT code, r²SCAN single point with Bader charges (10 atoms, 486 k-points): 45 s on 4 vCPUs (AMD EPYC)."]}}